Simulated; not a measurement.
{"series": "Guests in MoSi₂, on the Si site", "what_changes": "the guest", "about": "These values are gathered from the members' own records, and the series may have further members that aren't given here. A pair of members is compared in the methods that have both. The methods disagree on it if two put it in opposite orders, each by more than any stated margin, and it's otherwise too close to tell if one is within that margin. Signs are counted likewise. A percentage is null where the mean size is within the margin. Agreement between methods doesn't show that they're right.", "quantities": [{"quantity": "the solution energy from the guest's element, with the replaced atom going to its own pure element, in eV", "methods_and_checks": ["Calculated in the DFT code at 0 K, at r²SCAN's structures, which began from a learned potential's search. The other methods are single points. These solution energies haven't been checked against measurements."], "members": [{"member": "Li", "note": "Its own record lists a doubt.", "PBEsol": 1.15, "RPBE": 0.87, "optB86b-vdW": 0.86}, {"member": "Be", "note": "Its own record lists a doubt.", "RPBE": 0.41, "optB86b-vdW": 0.46}, {"member": "Na", "note": "Its own record lists a doubt.", "r²SCAN": 3.36, "PBEsol": 3.63, "RPBE": 3.4, "optB86b-vdW": 3.18}, {"member": "Mg", "note": "Its own record lists a doubt.", "r²SCAN": 1.26, "PBEsol": 1.52, "RPBE": 1.26, "optB86b-vdW": 1.18}, {"member": "Al", "note": "Its own record lists a doubt.", "PBEsol": 0.26, "RPBE": 0.04}, {"member": "K", "note": "Its own record lists a doubt.", "r²SCAN": 6.57, "PBEsol": 6.56, "RPBE": 6.71, "optB86b-vdW": 6.06}, {"member": "Ca", "note": "Its own record lists a doubt.", "r²SCAN": 3.63, "PBEsol": 3.64, "RPBE": 3.57, "optB86b-vdW": 3.14}, {"member": "Sc", "note": "Its own record lists a doubt.", "r²SCAN": 1.09, "PBEsol": 1.32, "RPBE": 1.15, "optB86b-vdW": 0.94}, {"member": "Ti", "note": "Its own record lists a doubt.", "r²SCAN": 0.84, "PBEsol": 1.12, "RPBE": 0.89, "optB86b-vdW": 0.81}, {"member": "V", "note": "Its own record lists a doubt.", "r²SCAN": 1.84, "PBEsol": 2.11, "RPBE": 1.79, "optB86b-vdW": 1.82}, {"member": "Cr", "note": "Its own record lists a doubt.", "r²SCAN": 2.27, "PBEsol": 2.77, "RPBE": 2.25, "optB86b-vdW": 2.43}, {"member": "Mn", "note": "Its own record lists a doubt.", "r²SCAN": 1.31, "PBEsol": 2.08, "RPBE": 1.51, "optB86b-vdW": 1.72}, {"member": "Fe", "note": "Its own record lists a doubt.", "r²SCAN": 1.85, "PBEsol": 2.28, "RPBE": 1.86, "optB86b-vdW": 2.0}, {"member": "Co", "note": "Its own record lists a doubt.", "r²SCAN": 1.96, "PBEsol": 2.35, "RPBE": 1.95, "optB86b-vdW": 2.08}, {"member": "Ni", "note": "Its own record lists a doubt.", "r²SCAN": 1.62, "PBEsol": 1.65, "RPBE": 1.42, "optB86b-vdW": 1.45}, {"member": "Cu", "note": "Its own record lists a doubt.", "PBEsol": 1.52, "RPBE": 1.31, "optB86b-vdW": 1.32}, {"member": "Zn", "note": "Its own record lists a doubt.", "r²SCAN": 0.91, "PBEsol": 1.08, "RPBE": 0.94, "optB86b-vdW": 0.88}, {"member": "Ga", "note": "Its own record lists a doubt.", "r²SCAN": 0.46, "PBEsol": 0.61, "RPBE": 0.55, "optB86b-vdW": 0.48}, {"member": "Ge", "note": "Its own record lists a doubt.", "r²SCAN": 0.71, "PBEsol": 0.67, "RPBE": 0.7, "optB86b-vdW": 0.6}, {"member": "Y", "note": "Its own record lists a doubt.", "r²SCAN": 3.14, "PBEsol": 3.19, "RPBE": 2.99, "optB86b-vdW": 2.74}, {"member": "Zr", "note": "Its own record lists a doubt.", "r²SCAN": 2.01, "PBEsol": 2.2, "RPBE": 1.92, "optB86b-vdW": 1.82}, {"member": "Nb", "note": "Its own record lists a doubt.", "r²SCAN": 2.48, "PBEsol": 2.7, "RPBE": 2.37, "optB86b-vdW": 2.38}, {"member": "Ru", "note": "Its own record lists a doubt.", "r²SCAN": 3.55, "PBEsol": 3.62, "RPBE": 3.22, "optB86b-vdW": 3.31}, {"member": "Rh", "note": "Its own record lists a doubt.", "r²SCAN": 2.71, "PBEsol": 2.69, "RPBE": 2.39, "optB86b-vdW": 2.45}, {"member": "Pd", "note": "Its own record lists a doubt.", "r²SCAN": 2.31, "PBEsol": 2.19, "RPBE": 2.01, "optB86b-vdW": 2.0}, {"member": "Ag", "note": "Its own record lists a doubt.", "r²SCAN": 3.01, "PBEsol": 2.87, "RPBE": 2.78, "optB86b-vdW": 2.68}, {"member": "Cd", "note": "Its own record lists a doubt.", "r²SCAN": 2.71, "PBEsol": 2.72, "RPBE": 2.7, "optB86b-vdW": 2.51}, {"member": "In", "note": "Its own record lists a doubt.", "r²SCAN": 2.22, "PBEsol": 2.36, "RPBE": 2.36, "optB86b-vdW": 2.19}, {"member": "Sn", "note": "Its own record lists a doubt.", "r²SCAN": 2.01, "PBEsol": 2.1, "RPBE": 2.05, "optB86b-vdW": 1.95}, {"member": "Sb", "note": "Its own record lists a doubt.", "r²SCAN": 2.29, "PBEsol": 2.23, "RPBE": 2.24, "optB86b-vdW": 2.15}, {"member": "La", "note": "Its own record lists a doubt.", "r²SCAN": 4.89, "PBEsol": 4.76, "RPBE": 4.62, "optB86b-vdW": 4.37}, {"member": "Hf", "note": "Its own record lists a doubt.", "r²SCAN": 1.69, "PBEsol": 1.94, "RPBE": 1.7, "optB86b-vdW": 1.59}, {"member": "Ta", "note": "Its own record lists a doubt.", "r²SCAN": 2.32, "PBEsol": 2.56, "RPBE": 2.24, "optB86b-vdW": 2.24}, {"member": "W", "note": "Its own record lists a doubt.", "r²SCAN": 3.72, "PBEsol": 3.79, "RPBE": 3.46, "optB86b-vdW": 3.5}, {"member": "Re", "note": "Its own record lists a doubt.", "r²SCAN": 4.08, "PBEsol": 4.28, "RPBE": 3.87, "optB86b-vdW": 3.97}, {"member": "Os", "note": "Its own record lists a doubt.", "r²SCAN": 4.11, "PBEsol": 4.19, "RPBE": 3.77, "optB86b-vdW": 3.85}, {"member": "Ir", "note": "Its own record lists a doubt.", "r²SCAN": 3.18, "PBEsol": 3.2, "RPBE": 2.84, "optB86b-vdW": 2.92}, {"member": "Pt", "note": "Its own record lists a doubt.", "r²SCAN": 2.35, "PBEsol": 2.31, "RPBE": 2.05, "optB86b-vdW": 2.1}, {"member": "Au", "note": "Its own record lists a doubt.", "r²SCAN": 2.88, "PBEsol": 2.73, "RPBE": 2.6, "optB86b-vdW": 2.55}, {"member": "Bi", "note": "Its own record lists a doubt.", "r²SCAN": 4.1, "PBEsol": 3.92, "RPBE": 3.97, "optB86b-vdW": 3.78}]}, {"quantity": "the migration barrier of the guest and a vacancy as a pair, along the easiest direction, in eV", "methods_and_checks": ["Calculated in the DFT code at 0 K, at r²SCAN's structures, which began from a learned potential's search. The other methods are single points. In compounds, activation energies were on average 51% off the measured ones, and 9 of 10 were too high. That misses our mark for the values."], "members": [{"member": "Li", "note": "Its own record lists a doubt.", "r²SCAN": 0.45, "PBEsol": 0.43, "RPBE": 0.4, "optB86b-vdW": 0.34}, {"member": "Be", "note": "Its own record lists a doubt.", "r²SCAN": 0.53, "PBEsol": 0.55, "RPBE": 0.51}, {"member": "Na", "note": "Its own record lists a doubt.", "r²SCAN": 1.05, "PBEsol": 1.01, "RPBE": 0.98, "optB86b-vdW": 0.93}, {"member": "Mg", "note": "Its own record lists a doubt.", "r²SCAN": 0.75, "PBEsol": 0.75, "RPBE": 0.7, "optB86b-vdW": 0.67}, {"member": "Al", "note": "Its own record lists a doubt.", "r²SCAN": 0.56, "PBEsol": 0.58, "RPBE": 0.52, "optB86b-vdW": 0.51}, {"member": "Si (the host's own)", "note": "Its own record lists a doubt.", "r²SCAN": 0.56, "RPBE": 0.52, "optB86b-vdW": 0.51}, {"member": "K", "note": "Its own record lists a doubt.", "r²SCAN": 1.55, "PBEsol": 1.46, "RPBE": 1.39, "optB86b-vdW": 1.36}, {"member": "Ca", "note": "Its own record lists a doubt.", "r²SCAN": 1.32, "PBEsol": 1.29, "RPBE": 1.23, "optB86b-vdW": 1.2}, {"member": "Co", "note": "A host atom's hop limits the path, and atoms can take wrong sites well under its top. Cycles with two host atoms on wrong sites weren't tried, so the barrier is an upper bound. Its own record lists a doubt.", "RPBE": 0.52}, {"member": "Ni", "note": "Its own record lists a doubt.", "r²SCAN": 0.4, "PBEsol": 0.3, "RPBE": 0.29, "optB86b-vdW": 0.24}, {"member": "Cu", "note": "Its own record lists a doubt.", "r²SCAN": 0.37, "PBEsol": 0.37, "RPBE": 0.31, "optB86b-vdW": 0.32}, {"member": "Zn", "note": "Its own record lists a doubt.", "r²SCAN": 0.49, "PBEsol": 0.49, "RPBE": 0.48, "optB86b-vdW": 0.43}, {"member": "Ga", "note": "Its own record lists a doubt.", "r²SCAN": 0.61, "RPBE": 0.58, "optB86b-vdW": 0.56}, {"member": "Ge", "note": "Its own record lists a doubt.", "r²SCAN": 0.72, "PBEsol": 0.72, "optB86b-vdW": 0.65}, {"member": "Rh", "note": "A host atom's hop limits the path, and atoms can take wrong sites well under its top. Cycles with two host atoms on wrong sites weren't tried, so the barrier is an upper bound. Its own record lists a doubt.", "r²SCAN": 1.42, "PBEsol": 1.24, "RPBE": 1.16, "optB86b-vdW": 1.16}, {"member": "Pd", "note": "A host atom's hop limits the path, and atoms can take wrong sites well under its top. Cycles with two host atoms on wrong sites weren't tried, so the barrier is an upper bound. Its own record lists a doubt.", "r²SCAN": 1.08, "PBEsol": 0.85, "RPBE": 0.87, "optB86b-vdW": 0.82}, {"member": "Ag", "note": "Its own record lists a doubt.", "r²SCAN": 0.74, "PBEsol": 0.64, "RPBE": 0.65, "optB86b-vdW": 0.6}, {"member": "Cd", "note": "Its own record lists a doubt.", "r²SCAN": 0.82, "PBEsol": 0.78, "RPBE": 0.76, "optB86b-vdW": 0.72}, {"member": "In", "note": "Its own record lists a doubt.", "r²SCAN": 0.84, "PBEsol": 0.84, "RPBE": 0.8, "optB86b-vdW": 0.77}, {"member": "Sn", "note": "Its own record lists a doubt.", "r²SCAN": 0.84, "PBEsol": 0.85, "RPBE": 0.79, "optB86b-vdW": 0.77}, {"member": "Sb", "note": "Its own record lists a doubt.", "r²SCAN": 0.99, "PBEsol": 0.97, "RPBE": 0.9, "optB86b-vdW": 0.9}, {"member": "La", "note": "Its own record lists a doubt.", "r²SCAN": 1.94, "PBEsol": 1.89, "RPBE": 1.79, "optB86b-vdW": 1.79}, {"member": "Ir", "note": "A host atom's hop limits the path, and atoms can take wrong sites well under its top. Cycles with two host atoms on wrong sites weren't tried, so the barrier is an upper bound. Its own record lists a doubt.", "r²SCAN": 1.45, "PBEsol": 1.28, "RPBE": 1.18, "optB86b-vdW": 1.18}, {"member": "Pt", "note": "A host atom's hop limits the path, and atoms can take wrong sites well under its top. Cycles with two host atoms on wrong sites weren't tried, so the barrier is an upper bound. Its own record lists a doubt.", "r²SCAN": 1.06, "PBEsol": 0.87, "RPBE": 0.86, "optB86b-vdW": 0.84}, {"member": "Au", "note": "Its own record lists a doubt.", "r²SCAN": 0.81, "PBEsol": 0.7, "RPBE": 0.68, "optB86b-vdW": 0.65}, {"member": "Bi", "note": "Its own record lists a doubt.", "r²SCAN": 1.1, "PBEsol": 1.06, "RPBE": 0.98, "optB86b-vdW": 0.99}]}, {"quantity": "the activation energy at a fixed concentration of vacancies, in eV", "methods_and_checks": ["Calculated in the DFT code at 0 K, at r²SCAN's structures, which began from a learned potential's search. The other methods are single points. In compounds, activation energies were on average 51% off the measured ones, and 9 of 10 were too high. That misses our mark for the values."], "members": [{"member": "Li", "note": "Its own record lists a doubt.", "r²SCAN": 1.11, "PBEsol": 1.02, "RPBE": 0.95, "optB86b-vdW": 0.93}, {"member": "Be", "note": "Its own record lists a doubt.", "r²SCAN": 1.09, "PBEsol": 1.01}, {"member": "Na", "note": "Its own record lists a doubt.", "r²SCAN": 1.06, "PBEsol": 1.02, "optB86b-vdW": 0.98}, {"member": "Mg", "note": "Its own record lists a doubt.", "r²SCAN": 1.01, "PBEsol": 0.89, "RPBE": 0.85, "optB86b-vdW": 0.84}, {"member": "Al", "note": "Its own record lists a doubt.", "r²SCAN": 0.77, "PBEsol": 0.71, "RPBE": 0.67}, {"member": "K", "note": "Its own record lists a doubt.", "r²SCAN": 0.34, "PBEsol": 0.29, "RPBE": 0.26, "optB86b-vdW": 0.27}, {"member": "Ca", "note": "Its own record lists a doubt.", "r²SCAN": 0.24, "PBEsol": 0.3, "RPBE": 0.33, "optB86b-vdW": 0.31}, {"member": "Co", "note": "A host atom's hop limits the path, and atoms can take wrong sites well under its top. Cycles with two host atoms on wrong sites weren't tried, so the barrier is an upper bound. Its own record lists a doubt.", "r²SCAN": 0.72, "optB86b-vdW": 0.49}, {"member": "Ni", "note": "Its own record lists a doubt.", "r²SCAN": 0.87, "PBEsol": 0.83, "RPBE": 0.75, "optB86b-vdW": 0.75}, {"member": "Cu", "note": "Its own record lists a doubt.", "r²SCAN": 1.04, "PBEsol": 1.0, "RPBE": 0.89}, {"member": "Zn", "note": "Its own record lists a doubt.", "r²SCAN": 0.99, "PBEsol": 0.89, "RPBE": 0.84, "optB86b-vdW": 0.83}, {"member": "Ga", "note": "Its own record lists a doubt.", "r²SCAN": 0.79, "PBEsol": 0.74, "RPBE": 0.68, "optB86b-vdW": 0.68}, {"member": "Ge", "note": "Its own record lists a doubt.", "PBEsol": 0.53, "RPBE": 0.46, "optB86b-vdW": 0.46}, {"member": "Rh", "note": "A host atom's hop limits the path, and atoms can take wrong sites well under its top. Cycles with two host atoms on wrong sites weren't tried, so the barrier is an upper bound. Its own record lists a doubt.", "r²SCAN": 0.34, "PBEsol": 0.39, "optB86b-vdW": 0.33}, {"member": "Pd", "note": "A host atom's hop limits the path, and atoms can take wrong sites well under its top. Cycles with two host atoms on wrong sites weren't tried, so the barrier is an upper bound. Its own record lists a doubt.", "r²SCAN": 0.89, "PBEsol": 0.83, "RPBE": 0.78, "optB86b-vdW": 0.77}, {"member": "Ag", "note": "Its own record lists a doubt.", "r²SCAN": 1.09, "PBEsol": 0.98, "RPBE": 0.92, "optB86b-vdW": 0.93}, {"member": "Cd", "note": "Its own record lists a doubt.", "r²SCAN": 0.93, "PBEsol": 0.83, "RPBE": 0.78, "optB86b-vdW": 0.79}, {"member": "In", "note": "Its own record lists a doubt.", "r²SCAN": 0.64, "PBEsol": 0.59}, {"member": "Sn", "note": "Its own record lists a doubt.", "r²SCAN": 0.3, "PBEsol": 0.34, "RPBE": 0.27, "optB86b-vdW": 0.27}, {"member": "Sb", "note": "Its own record lists a doubt.", "r²SCAN": -0.06, "PBEsol": 0.07, "RPBE": 0.0, "optB86b-vdW": -0.01}, {"member": "La", "note": "Its own record lists a doubt.", "r²SCAN": -0.51, "PBEsol": -0.43, "RPBE": -0.44, "optB86b-vdW": -0.45}, {"member": "Ir", "note": "A host atom's hop limits the path, and atoms can take wrong sites well under its top. Cycles with two host atoms on wrong sites weren't tried, so the barrier is an upper bound. Its own record lists a doubt.", "r²SCAN": -0.01, "PBEsol": 0.1, "RPBE": 0.07, "optB86b-vdW": 0.04}, {"member": "Pt", "note": "A host atom's hop limits the path, and atoms can take wrong sites well under its top. Cycles with two host atoms on wrong sites weren't tried, so the barrier is an upper bound. Its own record lists a doubt.", "r²SCAN": 0.64, "optB86b-vdW": 0.56}, {"member": "Au", "note": "Its own record lists a doubt.", "r²SCAN": 0.95, "PBEsol": 0.87, "RPBE": 0.82, "optB86b-vdW": 0.82}, {"member": "Bi", "note": "Its own record lists a doubt.", "r²SCAN": -0.17, "PBEsol": -0.05}]}, {"quantity": "the binding energy of the lowest pair of the guest and a vacancy, positive where they attract, in eV", "methods_and_checks": ["Calculated in the DFT code at 0 K, at r²SCAN's structures, which began from a learned potential's search. The other methods are single points. In compounds, activation energies were on average 51% off the measured ones, and 9 of 10 were too high. That misses our mark for the values."], "members": [{"member": "Li", "note": "Its own record lists a doubt.", "PBEsol": -0.59, "RPBE": -0.56, "optB86b-vdW": -0.59}, {"member": "Be", "note": "Its own record lists a doubt.", "PBEsol": -0.46, "RPBE": -0.45, "optB86b-vdW": -0.46}, {"member": "Na", "note": "Its own record lists a doubt.", "r²SCAN": -0.01, "PBEsol": -0.01, "optB86b-vdW": -0.05}, {"member": "Mg", "note": "Its own record lists a doubt.", "optB86b-vdW": -0.17}, {"member": "Al", "note": "Its own record lists a doubt.", "PBEsol": -0.13}, {"member": "K", "note": "Its own record lists a doubt.", "r²SCAN": 1.21, "PBEsol": 1.17, "RPBE": 1.13, "optB86b-vdW": 1.09}, {"member": "Ca", "note": "Its own record lists a doubt.", "r²SCAN": 1.08, "PBEsol": 0.99, "RPBE": 0.9, "optB86b-vdW": 0.89}, {"member": "Co", "note": "A host atom's hop limits the path, and atoms can take wrong sites well under its top. Cycles with two host atoms on wrong sites weren't tried, so the barrier is an upper bound. Its own record lists a doubt.", "PBEsol": 0.0}, {"member": "Ni", "note": "Its own record lists a doubt.", "PBEsol": -0.53, "RPBE": -0.45}, {"member": "Cu", "note": "Its own record lists a doubt.", "r²SCAN": -0.67, "PBEsol": -0.64, "RPBE": -0.59, "optB86b-vdW": -0.63}, {"member": "Zn", "note": "Its own record lists a doubt.", "PBEsol": -0.4, "RPBE": -0.36, "optB86b-vdW": -0.4}, {"member": "Ga", "note": "Its own record lists a doubt.", "RPBE": -0.09}, {"member": "Ge", "note": "Its own record lists a doubt.", "PBEsol": 0.19, "RPBE": 0.2, "optB86b-vdW": 0.2}, {"member": "Rh", "note": "A host atom's hop limits the path, and atoms can take wrong sites well under its top. Cycles with two host atoms on wrong sites weren't tried, so the barrier is an upper bound. Its own record lists a doubt.", "r²SCAN": 1.08, "PBEsol": 0.85, "RPBE": 0.81, "optB86b-vdW": 0.83}, {"member": "Pd", "note": "A host atom's hop limits the path, and atoms can take wrong sites well under its top. Cycles with two host atoms on wrong sites weren't tried, so the barrier is an upper bound. Its own record lists a doubt.", "r²SCAN": 0.19, "RPBE": 0.09, "optB86b-vdW": 0.05}, {"member": "Ag", "note": "Its own record lists a doubt.", "PBEsol": -0.33, "RPBE": -0.27, "optB86b-vdW": -0.32}, {"member": "Cd", "note": "Its own record lists a doubt.", "PBEsol": -0.06, "optB86b-vdW": -0.06}, {"member": "In", "note": "Its own record lists a doubt.", "r²SCAN": 0.2, "PBEsol": 0.24, "RPBE": 0.26}, {"member": "Sn", "note": "Its own record lists a doubt.", "r²SCAN": 0.53, "PBEsol": 0.52, "RPBE": 0.52}, {"member": "Sb", "note": "Its own record lists a doubt.", "r²SCAN": 1.04, "PBEsol": 0.91, "RPBE": 0.9, "optB86b-vdW": 0.91}, {"member": "La", "note": "Its own record lists a doubt.", "r²SCAN": 2.45, "PBEsol": 2.32, "RPBE": 2.24, "optB86b-vdW": 2.24}, {"member": "Ir", "note": "A host atom's hop limits the path, and atoms can take wrong sites well under its top. Cycles with two host atoms on wrong sites weren't tried, so the barrier is an upper bound. Its own record lists a doubt.", "r²SCAN": 1.46, "PBEsol": 1.17, "RPBE": 1.11, "optB86b-vdW": 1.14}, {"member": "Pt", "note": "A host atom's hop limits the path, and atoms can take wrong sites well under its top. Cycles with two host atoms on wrong sites weren't tried, so the barrier is an upper bound. Its own record lists a doubt.", "r²SCAN": 0.42, "RPBE": 0.29, "optB86b-vdW": 0.28}, {"member": "Au", "note": "Its own record lists a doubt.", "PBEsol": -0.17, "optB86b-vdW": -0.17}, {"member": "Bi", "note": "Its own record lists a doubt.", "r²SCAN": 1.27, "PBEsol": 1.11, "RPBE": 1.11, "optB86b-vdW": 1.11}]}]}